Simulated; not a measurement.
{"material": "amorphous Hf₈₂Ta₁₈ oxide", "nominal_atomic_percent": {"Hf": 26.54, "O": 67.64, "Ta": 5.83}, "how_its_cells_were_made": "The learned potential PET-MAD-S 1.6 cooled 6 melts of about 102 atoms (starting temperature 4100 to 4500 K) at 91 to 99 K/ps, with its pressure corrected to DFT's, to 45% of their starting temperature, and then to 300 K in a few ps. VASP, in r²SCAN+rVV10 without spin, then relaxed each glass's atoms and volume at 0 K. Springs kept the hot anions from pairing. So fast a quench leaves more disorder than a real glass has, and the composition may really crystallise or unmix.", "cells": 6, "density": {"method": "The volume that VASP's r²SCAN+rVV10 gave after the learned potential's quench.", "known_error": "It was 4% from the measured density (root mean square) in 45 oxide glasses and dense films.", "g_per_cm3": 9.22}, "thermal_conductivity": {"method": "Calculated by the harmonic theory of Allen and Feldman, in r²SCAN+rVV10 without spin, by our plane-wave PAW DFT code. That relaxed each cell's atoms again at its volume, to 0.003 eV/Å, and found its force constants by perturbation theory, at 500 eV and Γ. They were interpolated to 4×4×4 wavevectors, with the long-ranged forces of the Born charges. A mode's diffusivity sums its couplings to the others by the heat flux, and we gave that sum's delta function a Gaussian's standard deviation of 1.1 meV, which is four spacings of the lower half of the modes. The modes have Bose–Einstein statistics, and the structure is frozen at every temperature. Anharmonicity, the long free paths of sound waves, any electrons' heat and a film's interfaces are left out.", "known_error": "It usually reads low, and it failed its check on films. For about 55 bulk oxide glasses at room temperature, it gave a median 0.8 of the measured value, and 0.65 to 1.1 for eight in ten. About a quarter of those were measured as diffusivities, which we multiplied by our own heat capacities. For 19 oxide and nitride films the median was 0.8 too, but that range was 0.5 to 1.6, and it predicted the changes between one laboratory's films no better than assuming none. In–Zn and In–Ga–Zn oxides read 0.45 to 0.75, and no oxide of Hf or Zr could be checked. Other temperatures are nearly unchecked, and the cold values can be much lower still, as Si₃N₄'s was at 100 K.", "numerical_tests": "In tests on three to fourteen oxide cells each, other k-points, a higher cutoff or HSE06 moved the value at 300 K by under 2%. Twice the atoms moved Al₂O₃'s by 2%, and SiO₂'s by −1 ± 8%. VASP's force constants, with our own sum, agreed within 3% in two cells.", "at_300_k_w_per_m_k": 0.815, "its_standard_error_over_the_cells": 0.02, "by_cell_at_300_k_w_per_m_k": {"1": 0.848, "2": 0.731, "3": 0.839, "4": 0.823, "5": 0.813, "6": 0.837}, "thermal_diffusivity_at_300_k_mm2_per_s": 0.323, "by_temperature_w_per_m_k": {"100 K": 0.395, "150 K": 0.546, "200 K": 0.664, "250 K": 0.751, "300 K": 0.815, "400 K": 0.896, "500 K": 0.942, "600 K": 0.969}}, "minimum_thermal_conductivity": {"method": "Cahill and Pohl's formula, for comparison, with the speeds of sound from Voigt's averages of VASP's r²SCAN+rVV10 elastic constants. For those a learned potential proposed how the ions follow a strain.", "known_error": "For about 75 oxides and nitrides, the value at 300 K was a median 1.0 times the measured one, and 0.7 to 1.6 for eight in ten. Such cells' Young's moduli average about a fifth under the measured ones, so the speeds are probably a tenth low.", "longitudinal_and_transverse_speeds_km_per_s": [4.57, 2.38], "at_300_k_w_per_m_k": 0.88, "at_high_temperature_w_per_m_k": 0.97}, "thermodynamics": {"method": "Our harmonic sums over the same r²SCAN+rVV10 modes of our DFT code, at constant volume.", "known_error": "They weren't checked against measurements. They leave out anharmonicity, expansion, the glass transition and the configurational entropy.", "heat_capacity_j_per_g_k": {"100 K": 0.116, "150 K": 0.171, "200 K": 0.215, "250 K": 0.249, "300 K": 0.273, "400 K": 0.305, "500 K": 0.323, "600 K": 0.334}, "vibrational_entropy_at_300_k_j_per_k_and_mole_of_atoms": 20.3, "zero_point_energy_mev_per_atom": 68.6}, "vibrations": {"method": "Our sums over the same harmonic r²SCAN+rVV10 modes and Allen–Feldman diffusivities of our DFT code, with the cells pooled. A participation ratio is 1 where all atoms share a mode's energy equally.", "known_error": "They weren't checked against measurements. In four cells of various glasses, VASP's wavenumbers agreed within about 5 cm⁻¹ (root mean square). So small a cell describes the lowest band poorly, and overstates a localised mode's participation ratio.", "columns": ["per cent of the modes", "their mean diffusivity in mm²/s", "per cent of the conductivity at 300 K", "their mean participation ratio at Γ", "per cent of the infrared intensity at Γ, by the Born charges of every cell"], "by_wavenumber_per_cm": {"0 to 50": [2.0, 0.705, 5.8, 0.18, 0.1], "50 to 100": [8.4, 0.444, 15.1, 0.24, 0.7], "100 to 150": [10.1, 0.372, 15.0, 0.27, 1.5], "150 to 200": [8.9, 0.307, 10.6, 0.32, 2.8], "200 to 250": [8.1, 0.244, 7.4, 0.35, 6.0], "250 to 300": [6.6, 0.259, 6.1, 0.33, 11.7], "300 to 350": [6.6, 0.293, 6.5, 0.33, 14.9], "350 to 400": [6.4, 0.305, 6.2, 0.33, 12.1], "400 to 450": [6.7, 0.305, 6.0, 0.33, 10.9], "450 to 500": [6.9, 0.289, 5.4, 0.31, 9.5], "500 to 550": [6.5, 0.279, 4.5, 0.3, 7.7], "550 to 600": [5.6, 0.283, 3.6, 0.28, 6.6], "600 to 650": [4.4, 0.313, 2.8, 0.27, 5.1], "650 to 700": [3.2, 0.316, 1.9, 0.26, 3.4], "700 to 750": [3.2, 0.304, 1.6, 0.26, 2.2], "750 to 800": [2.8, 0.251, 1.0, 0.19, 1.9], "800 to 850": [2.0, 0.12, 0.3, 0.11, 1.2], "850 to 900": [0.9, 0.08, 0.1, 0.06, 0.9], "900 to 950": [0.5, 0.025, 0.0, 0.03, 0.6], "950 to 1000": [0.1, 0.02, 0.0, 0.03, 0.2]}}, "dielectric_response": {"method": "Perturbation theory in r²SCAN+rVV10 by our DFT code, on a shifted 2×2×2 mesh, with the ions' part from the harmonic modes at Γ. One soft mode can dominate that part in a cell, so these are medians over every cell.", "known_error": "These weren't themselves checked against measurements. In 356 oxide cells both constants were a median 2% above those of a method in VASP, whose static constant erred by about 25% against measured oxides. That one was 1.6 to 1.8 times too high for five of nine films with much La or Zr, and only 0.4 to 0.6 of the four highest measured constants, those of Nb₂O₅, SrTa₂O₆, LaLuO₃ and a bismuth borate.", "electronic_dielectric_constant": 4.46, "static_dielectric_constant": 20.2, "mean_born_charges_e": {"Hf": 5.08, "O": -2.5, "Ta": 5.9}}, "run_times": ["r²SCAN+rVV10 relaxation, perturbation theory with a field and Allen–Feldman sums in our DFT code, 6 runs (102 atoms): 771 to 923 s each on 16 vCPUs (AMD EPYC)."]}